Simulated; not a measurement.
{"formula": "RbUGeO5", "space_group": "C2/c", "property": "magnetic ground state among collinear orders", "method": {"name": "r²SCAN+U (U = 1 eV on uranium)", "program": "dft", "known_error": "On oxides and halides of Ce and uranium we have tested it on only two measured magnets, which are too few to give its error."}, "notes": ["The moments are spins alone, and a site's is that within a sphere whose radius is about 0.4 of its atom's shortest bond.", "The values with spin–orbit coupling rest on a further run, with no atom moved and the spins started along c. All the others leave it out. A small change in an actinide's spin doesn't show that the coupling matters little.", "The moments on uranium are the spins alone, without the orbital moment, which opposes the spin and is usually as large or larger. The real moments on uranium, and their order, may be quite different, or they may vanish.", "In our tests on UO₂, CeO₂ and CeF₃, the gap in r²SCAN+U was about 1 to 3 eV too narrow (against the measured gaps in Chen and Kaltsoyannis, J. Phys. Chem. C 126, 11426, 2022; Lukens et al., Chemical Science, 2023; and Itoh et al., Journal of Luminescence, 2009).", "With spin–orbit coupling a gap in r²SCAN+U is usually too narrow, so it needn't be nearer the real one than the gap without."], "caution": "Some of these results are doubtful; see the notes after them.", "values": {"magnetic_order": "antiferromagnetic", "kind_of_order_is_decided_in_this_method": true, "net_moment_μB_per_formula_unit": 0.0, "site_moments_μB": {"U": [0.89, -0.89]}, "with_spin_orbit": {"sizes_of_spin_moments_μB": {"U": 0.83}}, "without_it_on_the_same_k_points": {"sizes_of_spin_moments_μB": {"U": 0.89}}, "list_of_orders": [{"order": "spins opposed in all of the U–U pairs at 4.00 Å and all at 6.16 Å", "energy_meV_per_magnetic_atom": -5.7}, {"order": "the ground state's order (spins opposed in all of the U–U pairs at 4.00 Å and none at 6.16 Å)", "energy_meV_per_magnetic_atom": -5.6}, {"order": "spins opposed in all of the U–U pairs at 4.00 Å and half at 6.16 Å", "energy_meV_per_magnetic_atom": -5.5}, {"order": "spins opposed in half of the U–U pairs at 4.00 Å and all at 6.16 Å", "energy_meV_per_magnetic_atom": -2.9}, {"order": "parallel spins", "energy_meV_per_magnetic_atom": 0}]}, "structure": {"cell": {"a": 7.438, "b": 9.825, "c": 8.009, "beta": 115.47}, "sites": [["Rb", "4e", 0, 0.3344, 0.25], ["U", "4a", 0, 0, 0], ["Ge", "4e", 0, 0.6895, 0.25], ["O", "4e", 0, 0.0593, 0.25], ["O", "8f", 0.0816, 0.2052, 0.617], ["O", "8f", 0.1955, 0.4187, 0.8923]], "relaxed_in": "r²SCAN+U (U = 1 eV on uranium)", "starting_structure": "a calculated one from the Alexandria database"}, "ground_state": {"method": "r²SCAN+U", "program": "dft", "energy_above_hull_meV_per_atom": 32}, "notes_on_the_results": {"notes": ["By their coarse meshes of k-points, the list's energies can be several meV off.", "Spins are opposed in all of the U–U pairs at 4.00 Å. The spins form alternating (001) layers, 3.6 Å apart. The pairs that O bridges at over 140° are U–O–U at 4.00 Å (148°), all opposed.", "This is the lowest state found from nine collinear starts. The list's distances and energies, per U, are from rougher runs with fewer k-points, on the structure relaxed from parallel spins. With the full k-points, and relaxed only where that promised a gain, this state lies 5.6 meV per U below parallel spins. Relaxing this order promised next to no gain, so its structure is the one to which the parallel start relaxed. The order that is lowest in the list has no final run to set against this one, so the pattern of the opposed spins is in doubt. The list leaves out further states, from −2.7 up.", "The electrons with a U may settle in several states, and this is the lowest that a search found in this cell."]}}